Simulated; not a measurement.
{"title": "SiH₂(g) + H* → SiH₃*, at a surface Si atom on H-covered Si(001)-2×1, strained by +1.5% in its plane", "sort": "insertion in a surface bond", "process": "epitaxy on Si from the vapour, or its doping, pretreatment or contamination", "equation": "SiH₂(g) + H* → SiH₃*", "surface": "H-covered Si(001)-2×1, strained by +1.5% in its plane: rows of dimers, eight to a cell. Each dangling bond bears H. The site is a surface Si atom. In the equation, * marks a group on the surface.", "molecules": ["silylene"], "series": [{"series": "insertion in a surface bond, as the strain changes (reaction: SiH₂(g) + H* → SiH₃*; crystal: Si; face: (001)-2×1; cover of the other sites: H; at a surface Si atom)", "what_changes": "the strain", "here": "strained by +1.5% in its plane"}, {"series": "insertion in a surface bond, as the reaction changes (crystal: Si; face: (001)-2×1; cover of the other sites: H; strain: strained by +1.5% in its plane; at a surface Si atom)", "what_changes": "the reaction", "here": "SiH₂(g) + H* → SiH₃*"}], "method": {"slab": "The slab has 7 atomic layers, and was built, before its strain, at the bulk's r²SCAN+rVV10 lattice constants. Its lowest two layers are held, as is the underside's ending of H. The top's reconstruction and cover were chosen, and weren't tested against others. For this record DFT relaxed all but the 64 held atoms of the slab's 160 (Si₁₁₂H₄₈), in a periodic cell of 15.61 by 15.61 Å at 90° (2.44 nm²) that is 25 Å high.", "dft": "Plane-wave PAW DFT in our DFT code, with a cutoff of 510 eV (around which the plane waves fade out), the single k-point (0.25, 0.25), Gaussian smearing of 0.02 eV and a dipole correction. Each gas is one molecule in a box, at the same cutoff. Structures were converged on r²SCAN+rVV10's own forces, to 0.03 eV/Å unless a doubt says otherwise, by our optimiser, in which a learned potential only chooses the next point. Each energy is then a single point with a search for lower electronic states, magnetic ones included. The values in HSE06-D3(BJ), rev-vdW-DF2, RPBE and ωB97M-V are such single points on r²SCAN+rVV10's structures, and not those methods' own minima or saddles. RPBE has no dispersion term, so can put a state that dispersion binds, as it does a large adsorbed molecule, far too high.", "search": "Paths were searched with the potential PET-MAD (PET-MAD-S 1.6, learned from r²SCAN without spin), with D3(BJ) added. From 1 choice of reacting atoms it relaxed 112 poses with the bonds half made, tried to climb from 17 of them to saddles, and drove the bonds from 10 other starts, and found 14 paths, repeats included. One of the lowest paths was then tried in DFT. A lower path, or another reaction altogether, may exist. Any barrier between the gas and the path's start wasn't searched for in DFT.", "clusters": "A value “on a cluster” is the slab's in ωB97M-V, plus the named method's less ωB97M-V's on H12Si5, which is cut from each structure around the reacting atoms, with H on its 8 cut bonds. A gas is its own cluster. Those runs are our DFT code's, all-electron and scalar-relativistic, with the functionals in x2c-TZVPPall with added diffuse functions, and with no counterpoise correction. CCSD(T) is on restricted Hartree–Fock orbitals, with a frozen core and frozen natural orbitals, in x2c-TZVPPall, and MP2 adds the step to x2c-QZVPPall with diffuse functions, without extrapolating. Whatever the cluster leaves out, such as most of a molecule's binding by dispersion, stays the hybrid's. As a test of the cut, the change from r²SCAN+rVV10 to ωB97M-V in the reaction energy differs by 0.05 eV between cluster and slab, or 2% of that value.", "zero_point_terms": "They are harmonic, from the vibrations of 9 atoms at and around the reacting bonds, with all the others held. Each is for r²SCAN+rVV10's own states, and needn't suit a method whose value is between others."}, "known_errors": ["This sort of step hasn't been checked against measurements. Where 17 of our saddles' energies from the gas were set against experiments, mostly for small molecules on silicon and metals, r²SCAN+rVV10 was off by 0.38 eV on average (70% of their mean size), and too low in 16. On the same structures the error was 0.30 eV (55%) in rev-vdW-DF2, 0.28 eV (51%) in RPBE.", "In 94 random steps of this kind, a second search with two to four times the tries found a path more than 0.1 eV lower, or one with no barrier, in 6, where barriers averaged 1.0 eV. Six slower ones hadn't ended, and neither search can find a mechanism that wasn't among its routes.", "On our structures, mostly of non-metals, VASP's single points repeated 133 of r²SCAN+rVV10's barriers to 0.008 eV on average (1% of their mean size), and 159 reaction energies to 0.012 eV (1%). A finer k-mesh moved such values by under 0.01 eV on average (under 1%), and by 0.17 eV at most.", "Energies are electronic ones, extrapolated to no smearing, with no zero-point, thermal or entropy terms and no spin–orbit coupling. They hold for this slab and coverage, and the slab's size wasn't varied for this case."], "doubts": ["Some of these results are doubtful; see the notes after them."], "reacting_bonds": {"site_and_mechanism": "the Si atom enters the Si–H bond", "bonds_to_form": ["Si161–Si11", "Si161–H159"], "bonds_to_break": ["Si11–H159"]}, "outcome": "No barrier was found along this path. DFT followed it downhill to the reacted state. It starts 0.18 eV below the reactants apart, with the gas's nearest atom 2.9 Å from one of the surface's.", "values": [{"quantity": "barrier from the path's start to its end", "definition": "No saddle was found, in r²SCAN+rVV10. The other methods didn't test that.", "eV": {"r²SCAN+rVV10": 0.0}}, {"quantity": "reaction energy", "definition": "The energy of the path's end less that of the reactants apart. It's negative where the step releases energy. The product is the minimum in which this path ends, and may not be the lowest.", "eV": {"r²SCAN+rVV10": -2.98, "CCSD(T) on a cluster": -2.74, "HSE06-D3(BJ)": -3.04, "rev-vdW-DF2": -2.75, "RPBE": -2.48, "ωB97M-V": -2.68}, "agreement": "The slab's 4 methods with dispersion agree on the sign, and span 0.36 eV, or 12% of r²SCAN+rVV10's value. RPBE, without dispersion, has the same sign as r²SCAN+rVV10.", "zero_point_term_to_add_eV": {"r²SCAN+rVV10": 0.15}}], "states": {"about": "All of these are r²SCAN+rVV10's, unless a key names another method. An atom's number is its place in the cell, and a bonded neighbour is any atom within about 1.3 times the sum of the covalent radii, which at a saddle can be a mere contact. Energies count from the surface before the step, with any arriving gas far away. Stiff vibrations are the harmonic ones above 1300 cm⁻¹, of the atoms around the reacting bonds alone. Bader's charges are left out where their basins were doubtful, and on a slab with covalent bonds between like atoms, where their signs can mislead. Löwdin's are on another scale, and are too positive by the electrons that their orbitals miss, as their mean shows. A slab's gap and edges are those of the whole thin slab at its k-points, surface states and underside included, so they aren't the material's own. Those points omit Γ, so they can overstate even the slab's gap, and serve only to compare states. Where a molecule has no bound empty level, its LUMO is a state of its box. The dipole is the whole cell's, and is positive where its positive end is on top.", "in_order": [{"state": "the surface before the step", "is": "a minimum", "lengths_Å": {"Si11–H159": 1.49}, "stiff_vibrations_per_cm": [2152, 2158], "bonded_neighbours_Å": {"Si11": "H159 1.49, Si23 2.37, Si27 2.37, Si12 2.42", "H159": "Si11 1.49"}, "loewdin_charges_e": {"Si11": 0.15, "H159": -0.04, "mean of all atoms": 0.04}, "gap_eV": {"r²SCAN+rVV10": 1.82, "HSE06-D3(BJ)": 2.27}, "band_edges_from_the_vacuum_eV": {"r²SCAN+rVV10": {"highest_filled": -5.42, "lowest_empty": -3.6}, "HSE06-D3(BJ)": {"highest_filled": -5.66, "lowest_empty": -3.39}}, "dipole_e_Å": 0.18}, {"state": "the arriving gas", "is": "a molecule of SiH₂", "stiff_vibrations_per_cm": [2040, 2044], "bonded_neighbours_Å": {"Si161": "H163 1.52, H162 1.52"}, "loewdin_charges_e": {"Si161": 0.29, "mean of all atoms": 0.05}, "homo_lumo_gap_eV": {"r²SCAN+rVV10": 2.58, "HSE06-D3(BJ)": 3.01}}, {"state": "the path's start", "is": "no minimum, but the point from which DFT's free relaxation began, as the potential's search placed it", "energy_eV": -0.18, "lengths_Å": {"Si161–Si11": 4.14, "Si161–H159": 2.94, "Si11–H159": 1.51}}, {"state": "the path's end", "is": "a minimum", "energy_eV": -2.98, "lengths_Å": {"Si161–Si11": 2.34, "Si161–H159": 1.49, "Si11–H159": 3.16}, "stiff_vibrations_per_cm": [2149, 2198, 2209, 2213], "bonded_neighbours_Å": {"Si11": "Si161 2.34, Si27 2.38, Si23 2.38, Si12 2.42", "H159": "Si161 1.49", "Si161": "H162 1.49, H163 1.49, H159 1.49, Si11 2.34"}, "loewdin_charges_e": {"Si11": 0.0, "H159": -0.07, "Si161": 0.41, "mean of all atoms": 0.04}, "gap_eV": {"r²SCAN+rVV10": 1.82, "HSE06-D3(BJ)": 2.27}, "dipole_e_Å": 0.17}]}, "structures": {"about": "Positions in Å of the reacting groups and the atoms that hold them, with the vacuum along +z. The slab is periodic in its plane, so two bonded atoms may be printed a cell apart. The minima and saddles are r²SCAN+rVV10's.", "the path's start": "Si11 8.56 7.81 14.91; Si12 10.97 7.81 14.90; Si23 7.92 5.86 13.71; Si27 7.92 9.76 13.70; H159 8.07 7.83 16.34; Si161 9.01 9.14 18.80; H162 9.31 7.82 19.50; H163 7.64 9.21 19.46", "the path's end": "Si11 8.54 7.80 14.88; Si12 10.96 7.80 14.87; Si23 7.93 5.85 13.67; Si27 7.92 9.75 13.68; H159 6.25 7.57 17.05; Si161 7.72 7.76 17.07; H162 8.34 6.63 17.82; H163 8.03 9.03 17.78"}, "notes_on_the_results": {"doubts": ["The single point of the arriving gas has a force of 0.24 eV/Å, where the run that made its structure had 0.01."]}, "run_times": ["relaxations with the learned potential PET-MAD and D3(BJ) (160 atoms): 24 s on 8 vCPUs (Intel Xeon).", "search for the step's paths with the learned potential PET-MAD and D3(BJ) (163 atoms): 2,085 s on 16 vCPUs (AMD EPYC).", "r²SCAN+rVV10 relaxation in our DFT code, with the learned potential PET-MAD choosing the steps, 4 runs (160 to 163 atoms): 138 to 213 s each on 16 vCPUs (AMD EPYC, Intel Xeon).", "r²SCAN+rVV10 single point in our DFT code, with a search for lower electronic states, 6 runs (160 to 163 atoms): 89 to 686 s each on 16 vCPUs (AMD EPYC, Intel Xeon).", "r²SCAN+rVV10 relaxation of a molecule in our DFT code, with the learned potential PET-MAD choosing the steps (3 atoms): 16 s on 8 vCPUs (AMD EPYC).", "r²SCAN+rVV10 single point of a molecule in our DFT code, with a search for lower electronic states (3 atoms): 55 s on 8 vCPUs (AMD EPYC).", "r²SCAN+rVV10 search for saddles and their ends in our DFT code, with the learned potential PET-MAD choosing the steps (163 atoms): 403 s on 16 vCPUs (Intel Xeon).", "rev-vdW-DF2 single point of a molecule in our DFT code, with a search for lower electronic states (3 atoms): 14 s on 8 vCPUs (AMD EPYC).", "RPBE single point of a molecule in our DFT code, with a search for lower electronic states (3 atoms): 8 s on 8 vCPUs (AMD EPYC).", "HSE06-D3(BJ) single point of a molecule in our DFT code, with a search for lower electronic states (3 atoms): 20 s on 8 vCPUs (AMD EPYC).", "ωB97M-V single point of a molecule in our DFT code, with a search for lower electronic states (3 atoms): 45 s on 8 vCPUs (AMD EPYC).", "rev-vdW-DF2 single point in our DFT code, with a search for lower electronic states, 2 runs (160 to 163 atoms): 98 to 219 s each on 16 vCPUs (AMD EPYC, Intel Xeon).", "RPBE single point in our DFT code, with a search for lower electronic states, 2 runs (160 to 163 atoms): 108 to 172 s each on 16 vCPUs (Intel Xeon).", "HSE06-D3(BJ) single point in our DFT code, with a search for lower electronic states, 2 runs (160 to 163 atoms): 1,016 to 1,959 s each on 16 vCPUs (AMD EPYC, Intel Xeon).", "a run of our DFT code that needed more memory (160 atoms): 1,144 s on 16 vCPUs (AMD EPYC).", "ωB97M-V single point in our DFT code, with a search for lower electronic states (160 atoms): 61 s on one H100.", "ωB97M-V single point in our DFT code, with a search for lower electronic states (163 atoms): 5,250 s on 16 vCPUs (Intel Xeon).", "r²SCAN+rVV10 force constants by finite differences in our DFT code, 2 runs (160 to 163 atoms): 539 to 773 s each on 16 vCPUs (AMD EPYC, Intel Xeon).", "r²SCAN+rVV10 force constants by finite differences in our DFT code (3 atoms): 43 s on 8 vCPUs (AMD EPYC).", "single points of a molecule or a capped cluster in HSE06-D3(BJ), ωB97M-V, r²SCAN+rVV10, in a triple-zeta basis, in our DFT code, 3 runs (3 to 17 atoms): 4 to 20 s each on 8 vCPUs (AMD EPYC, Intel Xeon).", "CCSD(T) of a molecule or a capped cluster in a triple-zeta basis, with MP2 in a quadruple-zeta one, in our DFT code, 3 runs (3 to 17 atoms): 5 to 185 s each on 8 vCPUs (AMD EPYC, Intel Xeon)."]}